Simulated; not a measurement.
{"formula": "Sr2AgSn5", "space_group": "I4mm", "property": "Bader charges", "method": {"name": "r²SCAN, with Bader's analysis of the density", "program": "our DFT code", "known_error": "In our tests on over 100 crystals, our DFT code's and VASP's mean charges of an element differed by 0.01 e in the median, and by about 0.3 e at most, in perchlorates, where our DFT code's match a calculation with all the electrons."}, "notes": ["Sites are numbered by element in the order of the structure's list, and are given only where an element's atoms differ by 0.05 e or more.", "A Bader charge is not an oxidation state: in a salt it's usually smaller, and in an alloy it also counts how the atoms share the space.", "Our own script averages the atoms' charges, and gives any maximum of the density on a bond between two like atoms of a non-metal or metalloid to those atoms.", "Electrons between the atoms, as in an electride, count as an atom's unless the density has a maximum there.", "The values leave out spin–orbit coupling.", "The remaining notes are on the crystal's structure and ground state.", "r²SCAN puts grey tin, the reference for Sn, about 0.1 eV per atom too far below white tin, the metal (against the real difference in Mehl et al., arXiv:2010.07168). So a metal's formation energy can be about 0.1 eV too high for each Sn atom, as our fit to measured intermetallics also finds, with a wide scatter. That changes its energy above the hull only where elemental Sn is a competing phase."], "structure": {"cell": {"a": 6.637, "c": 10.82}, "sites": [["Sr", "4b", 0, 0.5, 0], ["Ag", "2a", 0, 0, 0.1302], ["Sn", "2a", 0, 0, 0.5662], ["Sn", "8c", 0.2368, 0.2368, 0.76]], "relaxed_in": "r²SCAN", "starting_structure": "a calculated one from the Alexandria database"}, "values": {"mean_charges_e": {"Sr": 1.36, "Ag": -0.59, "Sn": -0.43}, "charges_of_unlike_sites_e": {"Sn1": -0.57, "Sn2": -0.39}, "mean_basin_volumes_Å3": {"Sr": 20.7, "Ag": 29.6, "Sn": 33.5}}, "ground_state": {"method": "r²SCAN", "program": "our DFT code", "energy_above_hull_meV_per_atom": 105, "magnetic_order": "none"}, "run_times": {"this_property": ["Our DFT code, r²SCAN single point with Bader charges (8 atoms, 432 k-points): 60 s on 4 vCPUs (Intel Xeon)."]}}